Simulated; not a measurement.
{"title": "Diffusion of Ti through Ru₂Al₃, by Al vacancies", "series": ["Guests in Ru₂Al₃, on the Al site", "Ti in intermetallic compounds, on a host atom's site"], "method": "Plane-wave PAW DFT in our DFT code, in a neutral periodic cell of the ideal crystal, of fixed size, at 0 K, with no zero-point energy or spin–orbit coupling. The learned potential PET-MAD-S 1.6 proposed starting structures, and gives none of the values. r²SCAN relaxed them with quicker settings: a 2×2×2 k-mesh, a smearing of 0.2 eV, coarser grids, larger cores for a host's late metals, and plane waves that fade out around 390 eV. r²SCAN's energies are single points at those structures, on a 5×5×5 mesh (interpolated from a coarser one) with that cutoff at 450 eV and a search for lower electronic and magnetic states, and are extrapolated from a smearing of 0.1 eV to none. PBEsol, RPBE and optB86b-vdW gave single points on the coarse mesh, with spin only where r²SCAN has moments and with those structures stretched to each one's own lattice, and take r²SCAN's correction for the mesh.", "search": "The potential found 19 forms and tried 75 paths between them. r²SCAN then made 26 relaxations, screened the saddles that could matter by single points, and made 6 climbing-image elastic bands, from bent starts. No saddle's vibrations were calculated. The search allows one vacancy, within 5.0 Å of the guest, and at most one host atom on a wrong site, so it leaves out clusters of vacancies. This is diffusion through the perfect lattice, while in a real film grain boundaries are often much faster.", "definitions": "The migration barrier is the highest saddle of the lowest path found on which the guest can travel without end, over the defect's lowest form. The pair has to travel as a whole, so the vacancy must also get round the guest, or leave it and come back. A binding energy is positive where the two attract. The activation energies are the highest saddle over the lone guest on its site, with and without the cost of making the vacancy, and hold at low temperature while few guests are paired. But where a vacancy costs less than the binding energy, most guests on these sites are paired in equilibrium, so the one with equilibrium vacancies counts from the pair, and equals the migration barrier. Clusters aren't allowed for. A guest that prefers another sort of site has to pay that difference too. A removed host atom goes to a reservoir at either of two limits. Each is where the host meets that pure element (hexagonal close-packed Ru; face-centred cubic Al) or, if that comes first, where the other element's vacancies cost nothing. Each method has its own limits, which are named as in r²SCAN. These are outer bounds, which ignore antisites, the host's other compounds and any that the guest would form. A relaxation volume is by how much the defect would swell the crystal at a fixed shape (which the bulk modulus also assumes), and directions are on the conventional cell's three axes.", "known_errors": "Against measurements, the main method's activation energies with equilibrium vacancies, taken at a pure element's chemical potential or midway between the two and not at these records' narrower limits, were 51% off on average (2.25 eV, and at worst 101% too high, for Mo in MoSi₂) for 10 cases in TiC, ZrC, NbC, NiAl, MoSi₂, TiSi₂, CoSi₂ and TiN, and 9 were too high. That misses our mark for the values. The other functionals erred alike. The cell's size and the search's limits explain a part. The rest, which wasn't tested, is probably that real samples are off stoichiometry, and diffuse by clusters of defects or along boundaries. So diffusion in a real film may be many decades faster. The barrier wasn't checked apart from the other terms. In tests, a final mesh 1.6 times as dense moved 9 barriers by 0.01 eV on average (0.4% of their size, and 0.03 eV at most), and 21 vacancies' formation energies by 0.03 eV on average (1.4% of their size, and 0.13 eV at most). Cells of twice the size moved 14 barriers by 0.09 eV on average (3.0% of their size, and 0.39 eV at most), and 12 vacancies' formation energies by 0.07 eV on average (2.3% of their size, and 0.29 eV at most). VASP in our DFT code's place moved 7 barriers by 0.01 eV on average (0.3% of their size, and 0.02 eV at most), and 4 vacancies' formation energies by 0.01 eV on average (0.3% of their size, and 0.02 eV at most). The search can miss a lower path or form. Of 53 routes that a test searched again, twice as hard and with other potentials, 4 ended with a saddle or a resting form over 0.1 eV lower, and 2 with one that much higher, by up to 23% of the barrier. Binding energies are less sure in proportion. The denser mesh moved 7 of them by 0.03 eV on average (9% of their size, and 0.06 eV at most), and the larger cells moved 10 by 0.04 eV (10%, and 0.14 eV at most).", "doubts": ["Some of these results are doubtful; see the notes after them."], "host": {"name": "Ru₂Al₃", "structure": "Os₂Al₃ type", "space_group": "I4/mmm (139)", "r²SCAN lattice constants, Å": [3.077, 3.077, 14.287], "r²SCAN bulk modulus, GPa": 194, "supercell": "125 sites, at least 13.01 Å from their images", "formation energy, eV per atom": {"r²SCAN": -0.77, "PBEsol": -0.67, "RPBE": -0.67, "optB86b-vdW": -0.67}, "r²SCAN mean Bader charges, e": {"Ru": -2.96, "Al": 1.98}, "r²SCAN chemical potentials, in eV from the pure elements'": {"Ru-rich": {"Ru": 0.0, "Al": -1.28}, "Al-rich": {"Ru": -1.91, "Al": 0.0}}}, "values": {"migration barrier, eV": {"r²SCAN": 1.04, "PBEsol": 0.89, "RPBE": 0.84, "optB86b-vdW": 0.89}, "vacancy's formation energy, eV": {"against pure Al": {"r²SCAN": 3.28, "PBEsol": 3.15, "RPBE": 2.89, "optB86b-vdW": 2.98}, "Ru-rich": {"r²SCAN": 2.0, "PBEsol": 2.03, "RPBE": 1.77, "optB86b-vdW": 1.87}, "Al-rich": {"r²SCAN": 3.28, "PBEsol": 3.15, "RPBE": 2.89, "optB86b-vdW": 2.98}}, "activation energy with equilibrium vacancies, eV": {"Ru-rich": {"r²SCAN": 3.06, "PBEsol": 2.94, "RPBE": 2.63, "optB86b-vdW": 2.78}, "Al-rich": {"r²SCAN": 4.34, "PBEsol": 4.05, "RPBE": 3.75, "optB86b-vdW": 3.89}}, "binding energy of the lowest pair, eV": {"r²SCAN": -0.03, "PBEsol": -0.01, "RPBE": -0.01, "optB86b-vdW": -0.02}, "activation energy at a fixed concentration of vacancies, eV": {"r²SCAN": 1.06, "PBEsol": 0.91, "RPBE": 0.86, "optB86b-vdW": 0.91}, "the path's highest hop that moves the guest": {"in which": "the guest moves 2.41 Å", "its top over the lowest pair, eV": {"r²SCAN": 0.98, "PBEsol": 0.89, "RPBE": 0.84, "optB86b-vdW": 0.89}}, "directions": "That barrier is for travel within the (0 0 1) plane or any equivalent. A vacancy that goes further than 5.0 Å from the guest wasn't tried, and might open more directions at that barrier.", "migration barrier in all three dimensions (an upper bound), eV": {"r²SCAN": 3.69, "PBEsol": 3.58, "RPBE": 3.26, "optB86b-vdW": 3.41}, "agreement": "r²SCAN, PBEsol, RPBE and optB86b-vdW put the migration barrier from 0.84 to 1.04 eV, a spread of 19% of r²SCAN's value."}, "rates": {"about": "Each is log₁₀ of a rate in s⁻¹, as ν exp(−E/kT) with that functional's energy. ν is 5.5 THz, the frequency in a sine-shaped well of the limiting hop's r²SCAN height, length and mass. That leaves out the entropy and the number of equivalent hops, which can add two or more decades, and an error of 0.1 eV is 0.75 decades at 400 °C.", "one pair's passages over the highest saddle": {"100 °C": {"r²SCAN": -1.3, "PBEsol": 0.7, "RPBE": 1.4, "optB86b-vdW": 0.7}, "400 °C": {"r²SCAN": 5.0, "PBEsol": 6.1, "RPBE": 6.4, "optB86b-vdW": 6.1}, "800 °C": {"r²SCAN": 7.9, "PBEsol": 8.6, "RPBE": 8.8, "optB86b-vdW": 8.6}}}, "the lowest form, in r²SCAN": {"form": "The guest is on a site of Al, 0.02 Å from its centre. Empty site: Al (4.1 Å from the guest).", "guest's nearest atoms' distances, Å": {"Ru": [2.65, 2.65, 2.67, 2.67, 2.67, 2.67, 2.68, 2.68], "Al": [2.77, 2.81, 3.03, 3.05, 3.05, 3.08]}, "guest's Bader charge, e": 1.49, "guest's Bader volume, Å³": 9.0, "guest's moment, μB": 0.0, "relaxation volume, Å³": -4.1, "atoms around the guest (x y z from it, Å)": "Ru 1.53 -1.56 -1.51; Ru -1.53 -1.56 -1.51; Ru 1.54 1.56 -1.51; Ru -1.54 1.56 -1.51; Ru 1.55 -1.52 1.55; Ru -1.55 -1.52 1.55; Ru -1.55 1.57 1.53; Ru 1.55 1.57 1.54; Al 0.00 0.00 -2.77; Al 0.00 0.03 2.81; Al 0.00 -3.03 0.00; Al 3.05 0.01 0.00; Al -3.05 0.01 0.00; Al 0.00 3.08 0.01"}, "the highest saddle, in r²SCAN": {"on a hop in which": "an atom of Al moves 2.45 Å", "that atom's nearest atoms' distances, Å": {"Ru": [2.44, 2.46, 3.05, 3.05, 3.06, 3.13], "Al": [2.56, 2.58, 2.61], "Ti": [2.66]}, "guest's nearest atoms' distances, Å": {"Ru": [2.49, 2.49, 2.51, 2.59, 2.73], "Al": [2.66, 2.73, 2.74, 2.81, 2.81, 2.98, 3.02, 3.07]}, "guest's Bader charge, e": 1.34, "guest's Bader volume, Å³": 9.3, "guest's moment, μB": 0.0, "relaxation volume, Å³": -3.3, "atoms around the guest (x y z from it, Å)": "Ru 1.49 1.54 1.27; Ru -1.62 -1.48 1.18; Ru 1.50 -1.56 1.27; Ru -1.58 1.52 1.37; Al -2.40 0.78 -0.83; Al 1.51 -1.58 -1.64; Ru -0.12 0.03 -2.73; Al 1.53 1.58 -1.63; Al -0.04 -0.03 2.81; Al -1.66 -1.60 -1.61; Al -0.15 2.97 -0.07; Al 3.02 -0.01 -0.01; Al -0.06 -3.07 -0.01"}, "path": {"about": "Energies here are r²SCAN's with the quicker settings, over form A, which is the lowest with the final ones. These hops can be repeated without end, and each round advances the guest by 1.54 Å along [1 0 0] on average.", "forms": {"A": {"energy, eV": 0.0, "form": "The guest is on a site of Al, 0.02 Å from its centre. Empty site: Al (4.1 Å from the guest)."}, "B": {"energy, eV": 0.08, "form": "The guest is on a site of Al, 0.16 Å from its centre. Empty site: Al (2.6 Å from the guest)."}, "C": {"energy, eV": 0.21, "form": "The guest is on a site of Al, 0.05 Å from its centre. Empty site: Al (3.1 Å from the guest)."}}, "hops": [{"from": "B", "to": "C", "in which": "an atom of Al moves 2.45 Å", "top, eV": 1.11}, {"from": "C", "to": "B", "in which": "an atom of Al moves 2.45 Å", "top, eV": 1.11}, {"from": "B", "to": "B", "in which": "the guest moves 2.41 Å", "top, eV": 1.07}]}, "notes_on_the_results": {"doubts": ["With the quicker settings r²SCAN also found a structure 0.12 eV under the lowest pair, in which the defect has come apart or disordered the host. It isn't counted.", "A host atom's hop limits the path, and atoms can take wrong sites well under its top. Cycles with two host atoms on wrong sites weren't tried, so the barrier is an upper bound."]}, "run_times": ["r²SCAN relaxation of the perfect supercell, in our DFT code (125 atoms): 48 s on 16 vCPUs (AMD EPYC).", "r²SCAN single points at the full cutoff, on the fine mesh with a search for lower electronic states, and on the coarse mesh, in our DFT code, 9 runs (124 to 125 atoms): 29 to 45 s each on one H100.", "single points in PBEsol, RPBE, optB86b-vdW, in our DFT code, 4 runs (124 to 125 atoms): 10 to 28 s each on one H100.", "relaxations of a reference crystal or molecule in each functional, in our DFT code, 8 runs (1 to 5 atoms): 5 to 53 s each on 8 vCPUs (AMD EPYC).", "a search for forms and paths with the learned potential PET-MAD-S 1.6, which only proposes structures (124 atoms): 901 s on 8 vCPUs (Intel Xeon).", "a stretch of the search for the lowest path, which is many r²SCAN relaxations and elastic bands, in our DFT code (124 atoms): 157 s on one H100.", "a search for single sites' forms with the learned potential PET-MAD-S 1.6, which only proposes structures, 2 runs (124 to 125 atoms): 169 to 643 s each on 4 vCPUs (AMD EPYC).", "r²SCAN relaxations of one site, in our DFT code, 2 runs (124 to 125 atoms): 248 to 258 s each on 8 vCPUs (AMD EPYC, AMD EPYC 9755)."]}